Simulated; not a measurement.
{"formula": "BeCdGe2As4", "space_group": "I-4", "property": "surface energy and band edges", "of": {"face": "(0 0 1)", "terminations": ["half a plane of As, with CdGe at 1.51 Å beneath it as cut", "half a plane of As, with BeGe at 1.29 Å beneath it as cut"]}, "method": {"name": "r²SCAN on a slab, with HSE06 for the band edges that are marked so", "program": "dft", "known_error": "In our tests on ten faces, ionisation energies were on average 0.4 eV off in HSE06 and 0.8 in r²SCAN, and up to 1.1 and 1.7 too low (MgO), and seven faces' affinities 0.3 and 0.4 eV off on average, and up to 0.9 and 1.2; the surface energy is untested."}, "notes": ["The band edges are the crystal's own, and leave out the face's states in the gap, which either side may hold.", "The cut leaves half of one plane on each side, and a face that ends in a whole plane can have very different values.", "The cut breaks 6.2 Ge–As (2.43 to 2.47 Å), 3.1 Be–As (2.30 Å) and 3.1 Cd–As (2.59 Å) bonds per nm², for the two new faces together.", "The slab's two sides differ, so its energy and stress are their means, and any pair of numbers is in the order of the terminations.", "The slab is bare and stoichiometric. A learned potential (PET-OMat) chose its cut and starting positions, from which r²SCAN relaxed it, with its middle held. A reconstruction may have been missed."], "caution": "Some of these results are doubtful; see the notes after them.", "values": {"mean_surface_energy_J_per_m2": 0.79, "ionisation_energy_eV": [5.07, 5.28], "electron_affinity_eV": [4.43, 4.64], "ionisation_energy_hse06_eV": [5.24, 5.46], "electron_affinity_hse06_eV": [4.23, 4.44], "empty_surface_states_below_conduction_bottom_eV": 0.15, "mean_tensile_surface_stress_averaged_over_directions_N_per_m": 1.0, "outer_atoms_move_out_from_slab_middle_A": [{"As": 0.16}, {"As": -0.01}]}, "structure": {"cell": {"a": 5.66, "c": 11.203}, "sites": [["Be", "2a", 0, 0, 0], ["Cd", "2c", 0, 0.5, 0.25], ["Ge", "2b", 0, 0, 0.5], ["Ge", "2d", 0, 0.5, 0.75], ["As", "8g", 0.2254, 0.2497, 0.8849]], "relaxed_in": "r²SCAN", "starting_structure": "a calculated one from the Open Quantum Materials Database", "slab": {"atoms": 64, "thickness_A": 22.4, "surface_cell": {"a": 5.66, "b": 11.32, "gamma": 90.0}}}, "ground_state": {"method": "r²SCAN", "program": "dft", "energy_above_hull_meV_per_atom": 39, "magnetic_order": "none"}, "notes_on_the_results": {"notes": ["Relaxing forms new As–As bonds of 2.49 Å.", "It moves Ge atoms by up to 1.1 Å, so the values are of a face that has rearranged, and may no longer end as it was cut.", "Another cut of this face gives 0.85 J/m², as the mean of its two sides.", "Another cut of this face, which the learned potential puts about as low or lower, wasn't calculated to the end or failed a check.", "The remaining notes are on the crystal's structure and ground state.", "At its size, the gap in r²SCAN is typically 20 to 40% too narrow, by our tests, and can be under half the real one."]}, "run_times": {"this_property": ["The learned potential PET-OMat, first guess at the structure, which DFT may not use (8 atoms): 9 s on 4 vCPUs (AMD EPYC).", "The learned potential PET-OMat, screening and relaxations of candidate slabs, 3 runs (at most 128 atoms): from 82 s (1 face) to 6.0 min (14 faces) on 16 vCPUs (AMD EPYC), summing to 8.8 min.", "r²SCAN relaxation in a fixed cell (32 atoms, 8 k-points, cell with vacuum, 5 steps): 93 s on 4 vCPUs (Intel Xeon 6975P-C).", "r²SCAN single point, 2 runs: 16 s (8 atoms, 180 k-points) and 2.0 min (32 atoms, 15 k-points, cell with vacuum) on 4 vCPUs (Intel Xeon).", "r²SCAN relaxation in a fixed cell, 8 runs (cell with vacuum): from 53 s (48 atoms, 8 k-points, 6 steps) to 6.3 min (64 atoms, 24 k-points, 7 steps) on 16 vCPUs (AMD EPYC), summing to 17 min.", "r²SCAN single point, 25 runs: from 14 s (48 atoms, 6 k-points, cell with vacuum) to 3.4 min (64 atoms, 48 k-points, cell with vacuum) on 16 vCPUs (AMD EPYC), summing to 31 min.", "r²SCAN single point, 3 runs: from 14 s (8 atoms, 150 k-points) to 40 s (32 atoms, 6 k-points, cell with vacuum) on 4 vCPUs (AMD EPYC), summing to 69 s.", "r²SCAN single point with band energies, 3 runs (15 k-points, cell with vacuum): from 92 s (48 atoms, bands at 18 k-points) to 3.1 min (64 atoms, bands at 22 k-points) on 16 vCPUs (AMD EPYC), summing to 7.8 min.", "r²SCAN single point with band energies, 2 runs (8 atoms, bands at 1 k-point): 5 s (75 k-points) and 6 s (5×5×5 k-mesh) on 4 vCPUs (AMD EPYC).", "HSE06 single point with band energies (8 atoms, 75 k-points, bands at 3 k-points): 26 s on 16 vCPUs (AMD EPYC).", "HSE06 single point, 4 runs (6 k-points, cell with vacuum): from 1.8 min (32 atoms) to 4.3 min (48 atoms) on 16 vCPUs (AMD EPYC), summing to 12 min.", "Together these used 21 vCPU-hours.", "These runs were for 6 cuts of its faces together."]}}